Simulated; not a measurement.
{"formula": "ZrCo2P2", "space_group": "I4/mmm", "property": "relaxed structure and formation energy", "method": {"name": "r²SCAN", "program": "dft", "known_error": "On magnetic metals in our tests, it missed measured formation enthalpies by 0.08 eV per atom and volumes by 2% on average. Its competing phases and elements may have used any of our builds. Put on one zero, their energies agreed within 0.13 meV per atom in nine of ten, but about one magnetic run in fifty ended in another state."}, "notes": ["A learned potential took the relaxation's first steps, and DFT finished it. No distortion of lower symmetry was looked for, except any that an order of spins or orbitals brings, so the crystal may be unstable against one.", "The hull is built from a list of measured and predicted phases of these elements, in the same method. Most of those were relaxed by a learned potential and then loosely by DFT, which in a few left the potential's cell as it was.", "In our tests the cohesive energies of 22 transition metals missed by 0.4 eV per atom on average, and a compound carries its elements' errors in proportion.", "The states at the Fermi level are averaged over about 0.1 eV.", "The formation energy is relative to ω-Zr (lower in r²SCAN than its usual form), ferromagnetic fcc Co (lower in r²SCAN than its usual form) and black P (measured enthalpies usually start from red P or else from white P, which lies higher).", "r²SCAN puts the magnetic metals Cr, Fe and Co too low in energy beside many of their compounds, so one that has been made can seem unstable, most of all where that element is among its competing phases. In our tests, the formation energies of CoSb, Co₂P, Zr₂Co, HfCo₂, FeGe, FeSi and Cr₃Si lay about 0.1 to 0.2 eV per atom above measured ones, but those of Pt's alloys with Cr or Fe (CrPt₃, FePt, FePt₃ and Fe₃Pt) lay about as far below.", "r²SCAN can give a metal moments that are too large, or that the real one lacks, and can choose the wrong order."], "values": {"formation_energy_eV_per_atom": -0.922, "energy_above_hull_meV_per_atom": 38, "cohesive_energy_eV_per_atom": 5.3, "band_gap_eV": 0.0, "states_at_fermi_level_per_eV_per_atom": 0.21, "unenhanced_sommerfeld_coefficient_mJ_per_K2_per_mol_of_atoms": 0.49, "density_g_per_cm3": 7.11, "volume_Å3_per_atom": 12.65, "magnetic_order": "antiferromagnetic", "kind_of_order_is_decided_in_this_method": true, "net_moment_μB_per_formula_unit": 0.0, "dimensions_of_bonding": 3, "is_polar": false, "nearest_neighbours_Å": {"Co–P": 2.19, "Zr–P": 2.85}, "neighbours": {"Zr": "8 P at 2.85 Å, 8 Co at 2.97 Å and 4 Zr at 3.69 Å [2 more P at 3.51 Å]", "Co": "4 P at 2.19 Å, 4 Co at 2.61 Å and 4 Zr at 2.97 Å [CoP₄ tetrahedron, angles 107 to 115°]", "P": "4 Co at 2.19 Å, 1 P at 2.27 Å and 4 Zr at 2.85 Å"}, "lowest_mixture_of_other_formulas": [{"formula": "Zr5Co19P12", "space_group": "P-62m", "share_of_atoms": 0.72, "formation_energy_eV_per_atom": -0.844, "structure_is_from": "the Materials Project"}, {"formula": "ZrP", "space_group": "P6_3/mmc", "share_of_atoms": 0.2, "formation_energy_eV_per_atom": -1.557, "structure_is_from": "the Materials Project"}, {"formula": "CoP3", "space_group": "Im-3", "share_of_atoms": 0.08, "formation_energy_eV_per_atom": -0.511, "structure_is_from": "the Materials Project"}], "energy_above_that_mixture_meV_per_atom": 38}, "structure": {"cell": {"a": 3.691, "c": 9.286}, "sites": [["Zr", "2a", 0, 0, 0], ["Co", "4d", 0, 0.5, 0.25], ["P", "4e", 0, 0, 0.3778]], "relaxed_in": "r²SCAN", "before_relaxation": {"source": "a calculated one from the Alexandria database", "space_group": "I4/mmm", "cell": {"a": 3.707, "c": 9.371}, "sites": [["Zr", "2a", 0, 0, 0], ["Co", "4d", 0, 0.5, 0.25], ["P", "4e", 0, 0, 0.3782]]}}, "notes_on_the_results": {"notes": ["Through its 8 P, Zr shares faces with 4 Zr, edges with 4 Zr and 8 Co, and corners with 16 Co. Through its 4 P, Co shares edges with 4 Zr and 4 Co, and corners with 8 Zr and 4 Co (Co–P–Co 115°).", "Another structure of this formula, one from Alexandria in space group P-3m1, lies 3 meV per atom above the crystal, which counts as a tie, and its volume is about 10% larger.", "Its electrons could fill whole bands, but these overlap the next by at least 1.12 eV."]}, "run_times": {"relaxation_and_ground_state": ["The learned potential PET-OMat, first guess at the structure, which DFT may not use (5 atoms): 11 s on 4 vCPUs (AMD EPYC).", "r²SCAN single point, 9 runs: from 6 s (5 atoms, 512 k-points, light settings) to 42 s (10 atoms, 726 k-points, spin-polarised) on 4 vCPUs (Intel Xeon), summing to 3.6 min.", "r²SCAN single point, 3 runs (spin-polarised, light settings): from 17 s (10 atoms, 288 k-points) to 20 s (20 atoms, 128 k-points) on 16 vCPUs (Intel Xeon), summing to 55 s.", "r²SCAN relaxation (5 atoms, 576 k-points, spin-polarised, 5 steps): 25 s on 4 vCPUs (Intel Xeon).", "r²SCAN relaxation (10 atoms, 294 k-points, spin-polarised, 5 steps): 15 s on 16 vCPUs (Intel Xeon).", "r²SCAN single point, 2 runs (spin-polarised, light settings): 45 s (5 atoms, 512 k-points) and 70 s (10 atoms, 256 k-points) on 4 vCPUs (Intel Xeon).", "r²SCAN single point with band energies (10 atoms, 726 k-points, bands at 178 k-points, spin-polarised): 29 s on 16 vCPUs (Intel Xeon).", "Together these used 51 vCPU-minutes."]}}